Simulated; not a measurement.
{"kind": "a ferroelectric domain wall in a random alloy", "material": "Al₀.₀₈₃Ga₀.₉₁₇N", "phase": "wurtzite (P6₃mc), whose non-polar parent has flat hexagonal layers. That phase is assumed, and needn't be the stable one, nor switch in practice", "condition": "on its own relaxed lattice", "wall": "180° wall on (21-30), an IDB* with a kink every 2½ cells, whose step moves those kinks", "method": "Plane-wave PAW DFT at 0 K, with no applied field and no zero-point energy, in the DFT code, whose builds are named with the runs below. The main method is r²SCAN+rVV10, on whose forces the structures were relaxed. The periodic cell has 216 sites and two walls, and is 28 Å long. It holds one random arrangement (number 2), with the guests spread evenly over the planes, and its lattice is the single domain's, relaxed in the host's shape. The wall's energy is the mean of four walls, from two cells in which the domains have changed places, so that the alloy's local preference for either domain cancels. One wall was then put at four places, 1.0 Å apart, which climbing elastic bands join. The learned potential PET-MAD proposed starts and steps. It relaxed 6 shaken copies of each single domain, 11 of each place of the wall and several starting paths for each band, and DFT tried the lowest. A copy of a single domain in which a row had reversed wasn't counted, though in a rich alloy one can be lower. The values in r²SCAN, PBEsol, LDA and HSE06 are single points on the main method's structures, stretched as each one's lattice of the pure host is, which tend to agree better than separate relaxations would. In a rich alloy the pure host's stretch leaves the other methods under stress. The DFT code's energies are on a shifted 2×2×1 k-mesh, at a cutoff of 540 eV (510 in HSE06). Its search for lower electronic states was on for each of those points, which were closed shells, without spin. Each step reverses only two columns, so its barrier goes by the few cations in those, and no mean is given.", "numerical_checks": "One arrangement in a small cell is only a sample. Along one series of AlScN the wall's energy strayed from a smooth trend by up to about 20%. Barriers hold only for the cell that is named, since in AlN eight lone defects' effects on one changed by 100% of their mean size, on average, in a cell of twice the area.", "series": ["The 180° wall on (21-30), an IDB* with a kink every 2½ cells, whose step moves those kinks, in AlN alloyed with Ga, in arrangement 2, changing the share of its Al that is replaced", "The 180° wall on (21-30), an IDB* with a kink every 2½ cells, whose step moves those kinks, in AlN with about 92% of its Al replaced, in arrangement 2, changing the guests"], "lab_check": "No measured barrier or binding energy was found, nor any directly measured wall energy, so those are unchecked. The main method met five of six marks on walls' structure and gap, which were set beforehand. At GaN's (10-10) wall one domain's Ga layers lie 7.5 pm along c from the other's N layers, against a measured 8 ± 1 (7% less), and the wall expands by 4.7 pm, against 0 ± 4, which is the miss (1.7% of the planes' spacing; Labat et al., doi:10.1021/acsnano.5b03857). That plane is lower than (11-20), as is seen. The gap there is unchanged within 0.4%, where luminescence suggests a fall of 0.55% (arXiv:1607.04036). That met its mark only barely, so small changes of a gap shouldn't be trusted. In GaN with 31% Sc, the steps between facing columns are 2% larger for the metals, and 15% smaller for N, than those imaged in a film that its authors modelled at that share (arXiv:2312.08645).", "wall_energy_mJ_per_m2": {"r²SCAN+rVV10": 384, "r²SCAN": 365, "PBEsol": 359, "LDA": 385, "HSE06": 358}, "agreement": "The methods agree on the sign of the wall's energy, and span 7% of the largest value.", "frame": "The wall lies in the xy plane, with the domain A above it and B below, and a step moves it upwards, so that B grows. From the non-polar parent, A's cations are shifted against its anions towards +x, and B's towards −x, and at a 90° wall both towards +z as well. A row is a line of atoms along x.", "steps": [{"band": 1, "cations_in_the_rows_that_reverse": {"Ga": 4}, "barrier_upwards_and_downwards_eV": {"r²SCAN+rVV10": [1.127, 1.108], "r²SCAN": [1.128, 1.109], "PBEsol": [1.075, 1.058], "LDA": [1.114, 1.101], "HSE06": [1.13, 1.115]}}, {"band": 2, "cations_in_the_rows_that_reverse": {"Ga": 4}, "barrier_upwards_and_downwards_eV": {"r²SCAN+rVV10": [1.113, 1.132], "r²SCAN": [1.114, 1.132], "PBEsol": [1.062, 1.078], "LDA": [1.105, 1.117], "HSE06": [1.12, 1.135]}}, {"band": 3, "cations_in_the_rows_that_reverse": {"Al": 1, "Ga": 3}, "barrier_upwards_and_downwards_eV": {"r²SCAN+rVV10": [1.263, 1.266], "r²SCAN": [1.265, 1.268], "PBEsol": [1.175, 1.177], "LDA": [1.216, 1.218], "HSE06": [1.264, 1.268]}}], "in_r²SCAN+rVV10": {"lattice_Å": {"a": 3.17, "c": 5.16}, "shift_between_the_domains_as_a_share_of_the_pure_host's": 1.079, "wall's_area_in_the_cell_Å2": 86.6, "pure_host's_wall_energy_mJ_per_m2": 292, "bonds_and_charges": {"about": "An ion's neighbours are the counter-ions within 1.27 times the mean of its three shortest bonds.", "in_a_single_domain": {"Ga": {"ions_by_number_of_neighbours": {"4": 99}, "shortest_mean_longest_bond_Å": [1.937, 1.944, 1.961], "least_and_most_Bader_charge": [1.66, 1.67]}, "N": {"least_and_most_Bader_charge": [-2.07, -1.67]}, "Al": {"ions_by_number_of_neighbours": {"4": 9}, "shortest_mean_longest_bond_Å": [1.888, 1.893, 1.9], "least_and_most_Bader_charge": [2.5, 2.5]}}, "within_2.9_Å_of_the_walls": {"Ga": {"ions_by_number_of_neighbours": {"4": 44}, "shortest_mean_longest_bond_Å": [1.901, 1.938, 1.99], "least_and_most_Bader_charge": [1.66, 1.68]}, "N": {"least_and_most_Bader_charge": [-2.08, -1.67]}, "Al": {"ions_by_number_of_neighbours": {"4": 4}, "shortest_mean_longest_bond_Å": [1.86, 1.886, 1.912], "least_and_most_Bader_charge": [2.5, 2.5]}}}}, "gap_on_the_k-mesh,_which_misses_Γ,_in_a_single_domain_and_with_the_walls_eV": {"r²SCAN+rVV10": [3.5, 3.54], "HSE06": [4.38, 4.42]}, "structure_in_r²SCAN+rVV10": {"about": "The atoms within 2.9 Å of the plane where the domains were joined, in Å.", "cell": [[10.32, 0.0, 0.0], [0.0, 8.388, 0.0], [0.016, 2.99, 28.124]], "atoms": ["Ga -0.472 2.393 -2.785", "N 2.786 2.396 -2.807", "Ga 4.728 2.389 -2.800", "N 7.894 2.355 -2.805", "Ga 2.129 4.186 -2.450", "N 0.186 4.187 -2.449", "Ga 7.291 4.176 -2.452", "N 5.351 4.190 -2.459", "Ga -0.461 7.799 -1.734", "N 2.776 7.788 -1.763", "Ga 4.715 7.799 -1.751", "N 7.918 7.833 -1.752", "Ga 2.151 1.188 -1.455", "N 0.175 1.195 -1.436", "Al 7.300 1.189 -1.449", "N 5.389 1.184 -1.456", "Ga -0.421 4.833 -0.738", "N 2.756 4.810 -0.741", "Ga 4.734 4.827 -0.751", "N 7.924 4.805 -0.750", "Ga 2.145 6.580 -0.397", "N 0.160 6.609 -0.349", "Ga 7.318 6.579 -0.412", "N 5.342 6.592 -0.396", "Ga 0.255 1.804 0.406", "N 2.231 1.792 0.387", "Ga 5.430 1.806 0.385", "N 7.417 1.776 0.345", "Ga 2.839 3.558 0.742", "N -0.350 3.576 0.742", "Ga 7.997 3.553 0.735", "N 4.817 3.575 0.731", "Al 0.278 7.200 1.439", "N 2.190 7.201 1.448", "Ga 5.423 7.199 1.445", "N 7.395 7.192 1.428", "Ga 2.858 0.589 1.746", "N -0.343 0.553 1.750", "Ga 8.035 0.585 1.736", "N 4.799 0.601 1.751", "Ga 0.285 4.206 2.442", "N 2.225 4.197 2.451", "Ga 5.445 4.196 2.439", "N 7.386 4.195 2.448", "Ga 2.856 5.995 2.789", "N -0.338 6.017 2.760", "Ga 8.036 5.995 2.783", "N 4.799 5.986 2.796"]}, "run_times": ["r²SCAN+rVV10 relaxation of the unit cell, with starts or steps proposed by the learned potential PET-MAD, and its Berry phases (4 atoms): 26 s on 8 vCPUs (AMD EPYC).", "r²SCAN+rVV10 relaxations and elastic bands of a clean wall in the DFT code, with starts or steps proposed by the learned potential PET-MAD (108 atoms): 710 s on 8 vCPUs (AMD EPYC).", "r²SCAN+rVV10 single points, with a search for lower electronic states (108 atoms): 142 s on 8 vCPUs (AMD EPYC).", "r²SCAN+rVV10 relaxations of the alloy's two single domains, in the DFT code, with starts or steps proposed by the learned potential PET-MAD (216 atoms): 506 s on 16 vCPUs (AMD EPYC).", "r²SCAN+rVV10 relaxations of the alloy with the wall at one place, in the DFT code, with starts or steps proposed by the learned potential PET-MAD, 5 runs (216 atoms): 384 to 483 s each on 16 vCPUs (AMD EPYC, Intel Xeon).", "r²SCAN+rVV10 elastic bands of one step of the wall, in the DFT code, with starts or steps proposed by the learned potential PET-MAD, 3 runs (216 atoms): 1,478 to 1,814 s each on 16 vCPUs (AMD EPYC).", "r²SCAN+rVV10 single points, with a search for lower electronic states (216 atoms): 554 s on 16 vCPUs (AMD EPYC).", "r²SCAN relaxation of the unit cell, with starts or steps proposed by the learned potential PET-MAD, and its Berry phases (4 atoms): 22 s on 8 vCPUs (AMD EPYC).", "r²SCAN single points, with a search for lower electronic states (216 atoms): 678 s on 16 vCPUs (AMD EPYC).", "PBEsol relaxation of the unit cell, with starts or steps proposed by the learned potential PET-MAD, and its Berry phases (4 atoms): 20 s on 8 vCPUs (AMD EPYC).", "PBEsol single points, with a search for lower electronic states (216 atoms): 559 s on 16 vCPUs (AMD EPYC).", "LDA relaxation of the unit cell, with starts or steps proposed by the learned potential PET-MAD, and its Berry phases (4 atoms): 17 s on 8 vCPUs (AMD EPYC).", "LDA single points, with a search for lower electronic states (216 atoms): 510 s on 16 vCPUs (AMD EPYC).", "HSE06 relaxation of the unit cell, with starts or steps proposed by the learned potential PET-MAD (4 atoms): 19 s on 8 vCPUs (AMD EPYC).", "HSE06 single points, with a search for lower electronic states (216 atoms): 205 s on one H200."]}